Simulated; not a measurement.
{"formula": "FeBeSi", "space_group": "I4mm", "property": "refractive index and optical absorption", "method": {"name": "r²SCAN by independent particles, moved to HSE06's gap, without excitons, local fields, phonons or spin–orbit coupling", "program": "dft", "known_error": "In our tests on 54 crystals with direct gaps over 1.2 eV, it missed the refractive index measured below the gap by 3% on average, while Abbe numbers were about a quarter too high, and absorption near the edge was often only half the measured."}, "notes": ["The onsets share the error of HSE06's gap. In our tests on eight compounds of Cr, Fe, Co or Ni without moments, HSE06's gap was always wider than the measured one, by 0.5 to 2.3 eV, about as much as it lay above plain r²SCAN's.", "Coordinates of k are in the reciprocal axes of the conventional cell.", "The remaining notes are on the crystal's structure and ground state.", "r²SCAN puts the magnetic metals Cr, Fe and Co too low in energy beside many of their compounds, so one that has been made can seem unstable, most of all where that element is among its competing phases.", "In an intermetallic compound, boride, carbide or silicide of a transition metal, the gap in r²SCAN can be too wide as well as too narrow."], "caution": "Some of these results are doubtful; see the notes after them.", "values": {"refractive_index_at_long_wavelengths": 3.9, "electronic_permittivity": 15.2, "refractive_index_at_589_nm": 4.61, "refractive_index_at_589_nm_by_polarisation": {"across c": 4.57, "along c": 4.68}, "birefringence_at_long_wavelengths": 0.008, "birefringence_at_589_nm": 0.108, "abbe_number": null, "onset_of_direct_absorption_at_1_per_μm_eV": 2.1, "onset_above_band_gap_eV": 0.57, "onset_of_direct_absorption_at_10_per_μm_eV": 2.46, "direct_absorption_at_589_nm_per_μm": 1.2, "efficiency_of_an_ideal_solar_cell_0.5_μm_thick_by_direct_absorption_percent": 13.7}, "structure": {"cell": {"a": 2.795, "c": 7.325}, "sites": [["Fe", "2a", 0, 0, 0], ["Be", "2a", 0, 0, 0.3437], ["Si", "2a", 0, 0, 0.6693]], "relaxed_in": "r²SCAN", "starting_structure": "a calculated one from the Alexandria database"}, "ground_state": {"method": "r²SCAN", "program": "dft", "energy_above_hull_meV_per_atom": 17, "magnetic_order": "none"}, "notes_on_the_results": {"notes": ["Every transition is moved up by 1.00 eV, which makes the least direct gap 2.10 eV, as in HSE06. The band gap in HSE06 is 1.53 eV, and without phonons nothing is absorbed between the two.", "The transition across r²SCAN's least direct gap, at a point near k = (0.5, 0.38, 0.5), is weak: its Kane energy 2|p|²/m is 0.09 eV, as a mean over polarisations (0.03 across c and 0.22 along c). The first transition at that point whose mean Kane energy is 1 eV or more lies 1.39 eV higher.", "The polarisations' onsets lie close together: their spread, from where one reaches 1 per μm to where all do, is 0.04 eV.", "Up to 9 eV, the mean ε₂, smoothed by 0.1 eV, has peaks of 26 at 3.7 eV, 19 at 5.6 eV and 19 at 6.5 eV.", "Light of 589 nm lies above the direct gap, so the index there is the real part of a complex one, which we haven't tested and which can change fast with the wavelength. The mean index rises by 0.4171 from 656 to 486 nm, for an Abbe number of 8.7, which doesn't count, since the crystal absorbs at or near those wavelengths.", "Sunlight (AM1.5G) offers 27.9 mA/cm² above the band gap of 1.53 eV, of which a film 500 nm thick on a mirror, with no reflection at its front, absorbs 12.3 by direct transitions. With only the radiative loss of a perfect absorber with that gap, a film's efficiency would be 13.7%. With so indirect a gap a real film also absorbs with a phonon's help, as silicon does, and could be far more efficient.", "The remaining notes are on the crystal's structure and ground state.", "The crystal lies 17 meV per atom above another structure of this formula, one from Alexandria in space group Fdd2."]}, "run_times": {"this_property": ["HSE06 single point with band energies (3 atoms, 512 k-points, bands at 7 k-points): 12 s on 16 vCPUs (Intel Xeon).", "r²SCAN single point with independent-particle optics (3 atoms, 1,125 k-points, 24 bands, k·p interpolation between the k-points): 21 s on 4 vCPUs (Intel Xeon).", "r²SCAN single point with independent-particle optics (3 atoms, 1,125 k-points, 1 k-point for the optics, 10 empty bands): 9 s on 4 vCPUs (Intel Xeon).", "Together these used 5.2 vCPU-minutes."]}}